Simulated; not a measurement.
{"formula": "Au4Sn", "space_group": "C2/m", "property": "band gap", "method": {"name": "HSE06, without phonons or spin–orbit coupling", "program": "dft", "known_error": "In our tests HSE06 closed several narrow gaps, of up to 0.3 eV, and an optical one of 0.75 eV. A zero can also be false where the real crystal has a lower symmetry."}, "structure": {"cell": {"a": 9.415, "b": 4.043, "c": 6.628, "beta": 132.2}, "sites": [["Au", "4i", 0.1949, 0, 0.7998], ["Au", "4i", 0.3932, 0, 0.5865], ["Sn", "2a", 0, 0, 0]], "relaxed_in": "r²SCAN", "starting_structure": "a calculated one from the Alexandria database"}, "values": {"band_gap_eV": 0.0, "band_gap_with_spin_orbit_eV": null}, "ground_state": {"method": "r²SCAN", "program": "dft", "energy_above_hull_meV_per_atom": 57, "band_gap_eV": 0.0, "band_gap_with_spin_orbit_eV": 0.0, "magnetic_order": "none"}, "notes_on_the_results": {"notes": ["HSE06 with spin–orbit coupling wasn't run, since so plain a metal would have no gap with it either."]}, "run_times": {"this_property": ["HSE06 single point with band energies (5 atoms, 196 k-points, bands at 7 k-points): 21 s on 16 vCPUs (AMD EPYC)."]}}